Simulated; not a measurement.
{"step": "Hf(NH2)Br3* → HfBr3* + NH2*", "face": "HfN(100)", "about": "Part of a network of reactions for the thermal atomic layer deposition of HfN on itself. The slab was cut from the crystal at rev-vdW-DF2's lattice (a = 4.529 Å), and is 6.9 Å thick, with its lowest 50% of atoms held and Hf and N outermost. In rev-vdW-DF2 it had the lowest surface energy of 6 endings with the film's own formula, of 6 low-index faces that aren't polar, each in its smallest cell. In rev-vdW-DF2's tests of this slab with Cl, CO and an adatom, a finer k-mesh than the energies' moved an energy of adsorption by up to 0.02 eV (1.1%), a wider cell (where the site was the same) by 0.01 eV (0.6%), and more held layers by 0.07 eV (3.0%), where the percentages are of those energies' mean size. Its low work function can bring the program's warning of density in the vacuum, but 7.5 Å more vacuum moved the energies of NH₃, NH₂ and Br by at most 0.001 eV (0.1% of their binding). Vibrations are taken on a rigid slab, so by the reduced mass the stretch of a bond to one of its N, other than H's, can be a quarter or more too low.", "method": "Plane-wave PAW DFT in our DFT code. rev-vdW-DF2 made the structures and vibrations, from starts that learned potentials proposed, and r²SCAN+rVV10, optB88-vdW and RPBE are single points on those structures. optB88-vdW is close kin to rev-vdW-DF2, so their agreement shows little, and RPBE has no dispersion, so it binds large fragments too weakly. A star marks what is adsorbed. Each fragment is alone in its cell on a clean face, where a film that grows is crowded and rough. Energies are electronic, with no zero-point energy unless they say so. The slab is Hf40N40, with its lowest 40 atoms held, in a cell of 1.03 nm² by 22.5 Å, with a dipole correction. Its k-mesh is 2×2 shifted for structures and 3×3 for energies, which are extrapolated from a Gaussian smearing of 0.2 eV. Each energy had a search for lower electronic states. rev-vdW-DF2's also tested for a magnet, and the other methods have spin only where it found one. Wavenumbers are with the slab held still, so by the reduced mass the stretch of a bond to one of its atoms is too low, by up to about half where that atom is much the lighter. Reactants and products are each at their lowest found, and apart, from runs that aren't among those timed here. Atoms count as bonded within 1.22 times the sum of their covalent radii plus 0.1 Å, and hollows of different stacking aren't told apart.", "search": "The learned potential PET-MAD began 18 scans and 40 guesses with the bonds half made, and refined the lowest, which it also tried at 24 other places. Another learned potential climbed from 32 copies of the lowest tops. DFT tried 1 of the lowest paths, and a lower one may exist. Moves between sites and conformers are taken to be faster than the step. One calculator jumped between all these structures, which is the likely cause of any warning on its trajectory's energy.", "known_errors": ["Against 15 barriers of small molecules on Ru, Rh, Ir and NiAl, derived from measurements (three are those of functionals that match molecular beams, one of them RPBE), the mean absolute error was 0.41 eV (46% of the mean size) in rev-vdW-DF2, 0.50 (55%) in r²SCAN+rVV10, 0.35 (39%) in optB88-vdW and 0.16 (18%) in RPBE. On average rev-vdW-DF2 put the 7 from the gas 0.56 eV (77%) too low, the 5 splittings on the surface 0.29 eV (31%) too low and the 3 recombinations 0.28 eV (22%) too high. In rev-vdW-DF2, 29 differences between them of over 0.2 eV (0.87 on average) were 58% off, and 86% had the right sign. So rev-vdW-DF2 missed our pass mark (0.2 eV and 25%, with differences under 50% off and 85% right in sign). RPBE met it. Trends between faces are barely tested. No measured case had a halogen, a precursor or a large ligand, or was on Mo or a silicide.", "In all 26 whole reactions that were checked against tabulated enthalpies (of metal halides, carbonyls and RuO₄), all four methods put the way from the gaseous precursor to the film too far uphill, by a mean 1.6 to 1.9 eV a molecule (47% to 57% of the mean size). Their spread doesn't show this error, and how it's shared among the steps is unknown.", "A random 162 steps were searched again on PET-MAD alone, about three times as hard and from another seed. In rev-vdW-DF2 its top was over 0.1 eV lower (about 14% of a typical barrier) in 24, and that much higher in 11. Only 10 of the lower ones were converged saddles that lead to the products, and those were at most 0.5 eV lower.", "As a test of the program alone, VASP made r²SCAN+rVV10 single points on the same structures for 1099 steps of smaller fragments without spin. Its barriers differed from our DFT code's by a mean 0.004 eV (0.6% of their mean size), and by at most 0.03."], "outcome": "The top is a saddle that was converged on DFT's forces, with a negative curvature along its mode. DFT relaxations from its two sides gave the structures before and after it. Those could stop at 0.05 eV/Å, so either may be a shelf and no true minimum.", "top_above_the_reactants_eV": {"rev-vdW-DF2": 1.5, "r²SCAN+rVV10": 1.57, "optB88-vdW": 1.47, "RPBE": 1.51, "range": "0.10 eV, 7% of their mean size (0.10 eV without RPBE)"}, "reaction_energy_eV": {"rev-vdW-DF2": 1.39, "r²SCAN+rVV10": 1.28, "optB88-vdW": 1.34, "RPBE": 1.26, "range": "0.13 eV, 10% of their mean size (0.11 eV without RPBE)", "signs": "agree"}, "rates": {"about": "By transition-state theory, at kT/h over the highest in free energy of the top and the two sides, with no tunnelling, diffusion or count of equivalent paths. Where two fragments meet, a constant is per site, and is to be multiplied by both coverages. The adsorbate's atoms vibrate harmonically on a rigid slab, with imaginary modes and those under 50 cm⁻¹ raised to that, which understates the entropy of what is loosely bound.", "°C": [200, 300, 400], "forward": {"rev-vdW-DF2_zero_point_change_to_the_top_eV": -0.02, "rev-vdW-DF2_prefactor_over_the_top_at_300_°C_per_s": "8.3e+12", "log10_rate_constant_per_s": {"rev-vdW-DF2": [-2.9, -0.1, 1.8], "r²SCAN+rVV10": [-3.6, -0.7, 1.3], "optB88-vdW": [-2.6, 0.1, 2.1], "RPBE": [-3.0, -0.2, 1.8], "range": [1.0, 0.8, 0.8], "range_without_RPBE": [1.0, 0.8, 0.8]}}, "backward": {"rev-vdW-DF2_zero_point_change_to_the_top_eV": -0.01, "rev-vdW-DF2_prefactor_over_the_top_at_300_°C_per_s": "4.0e+12", "log10_rate_constant_per_s": {"rev-vdW-DF2": [11.5, 11.7, 11.9], "r²SCAN+rVV10": [9.6, 10.1, 10.5], "optB88-vdW": [11.3, 11.5, 11.7], "RPBE": [10.1, 10.6, 10.9], "range": [1.9, 1.6, 1.4], "range_without_RPBE": [1.9, 1.6, 1.4]}}}, "in_rev-vdW-DF2": {"apart": {"Hf(NH2)Br3*": "Hf to 4 Hf and 1 N; Br to 1 Hf (×3); N to 1 Hf", "HfBr3*": "Hf to 4 Hf and 1 N; Br to 1 Hf (×3)", "NH2*": "N to 2 Hf"}, "along_the_path": {"before": {"eV_against_the_top_on_the_structures_mesh": -1.49, "parting_Hf1–N5_Å": 2.19, "bonded": "Hf to 4 Hf and 1 N; Br to 1 Hf (×3); N to 1 Hf"}, "top": {"eV_against_the_top_on_the_structures_mesh": 0.0, "parting_Hf1–N5_Å": 3.24, "bonded": "Hf to 4 Hf and 1 N; Br to 1 Hf (×3); N to 2 Hf"}, "after": {"eV_against_the_top_on_the_structures_mesh": -0.07, "parting_Hf1–N5_Å": 3.79, "bonded": "Hf to 4 Hf and 1 N; Br to 1 Hf (×3); N to 2 Hf"}}, "at_the_top": {"bonds_to_the_slab_Å": {"Hf1–N(s)": [2.14], "Hf1–Hf(s)": [3.04, 3.09, 3.21, 3.23], "Br2–Hf(s)": [2.81], "Br3–Hf(s)": [2.75], "Br4–Hf(s)": [2.83], "N5–Hf(s)": [2.31, 2.52]}, "own_bonds_Å": {"Hf1–Br2": 2.64, "Hf1–Br3": 2.66, "Hf1–Br4": 2.62, "N5–H6": 1.03, "N5–H7": 1.03}, "bader_charge_e": -1.11, "bader_charges_e": {"Hf1": 1.52, "Br2": -0.68, "Br3": -0.65, "Br4": -0.67, "N5": -1.28, "H6": 0.33, "H7": 0.32}, "work_function_eV": {"clean": 2.87, "with_it": 3.34}, "d_band_centre_of_the_bonded_atoms_when_clean_eV": 1.44, "largest_move_of_a_slab_atom_Å": 0.2, "wavenumbers_cm-1": "130i 44 45 58 72 77 98 104 119 143 170 182 199 226 381 545 686 757 1487 3324 3415", "structure_Å": "Hf1 0.00 0.00 2.13; Br2 -0.96 -2.38 2.78; Br3 -2.37 1.04 2.74; Br4 1.21 2.24 2.76; N5 3.19 -0.55 1.88; H6 3.06 0.28 2.48; H7 3.48 -1.32 2.50; Hf(s) -2.23 0.98 0.00; Hf(s) -1.16 -2.10 -0.01; Hf(s) 1.93 -1.04 0.02; Hf(s) 0.86 2.03 -0.04; N(s) -0.17 -0.04 0.00; Hf(s) 4.81 -0.06 0.02"}}, "run_times": ["a search for a fragment's poses with the learned potential PET-MAD (87 atoms): 548 s on 16 vCPUs (Intel Xeon).", "a search for a step's saddles with the learned potential PET-MAD (87 atoms): 1,159 s on 16 vCPUs (AMD EPYC).", "rev-vdW-DF2 search for a saddle and its ends in our DFT code, with the learned potential PET-MAD choosing the steps (87 atoms): 517 s on 16 vCPUs (AMD EPYC).", "rev-vdW-DF2 relaxation of a slab in our DFT code (80 atoms): 41 s on 16 vCPUs (AMD EPYC).", "rev-vdW-DF2 single point on a slab in our DFT code, with a search for lower electronic states, 3 runs (80 to 87 atoms): 29 to 730 s each on 16 vCPUs (AMD EPYC, Intel Xeon).", "r²SCAN+rVV10 single point on a slab in our DFT code, with a search for lower electronic states, 2 runs (80 to 87 atoms): 393 to 399 s each on 16 vCPUs (Intel Xeon).", "optB88-vdW single point on a slab in our DFT code, with a search for lower electronic states, 2 runs (80 to 87 atoms): 94 to 164 s each on 16 vCPUs (Intel Xeon).", "RPBE single point on a slab in our DFT code, with a search for lower electronic states, 2 runs (80 to 87 atoms): 51 to 89 s each on 16 vCPUs (AMD EPYC, Intel Xeon).", "searches for saddles and their ends with a learned potential, and not DFT (87 atoms): 19 s on one shared H100.", "rev-vdW-DF2 force constants of an adsorbate by finite differences in our DFT code, 2 runs (87 atoms): 359 to 475 s each on 16 vCPUs (AMD EPYC)."]}